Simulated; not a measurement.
{"material": "amorphous Si₆₇N₁₇H₁₆ at 2.361 g/cm³", "family": "covalent amorphous films", "design": {"base": "Si", "second": "N", "second_percent": 17, "third": "H", "third_percent": 16, "fourth": null, "fourth_percent": 0, "packing": 98}, "nominal_atomic_percent": {"H": 16.0, "N": 17.0, "Si": 67.0}, "method": "One cell of this glass, which learned potentials quenched from the melt and DFT then relaxed. One cell's values scatter about the glass's. Springs hindered gas molecules from forming while it was hot, and where there is Si they also hinder any O from bonding to C or H. The density is an input. So fast a quench leaves far more dangling bonds than a real film has, and the composition may really crystallise or unmix. VASP then calculated the cells in r²SCAN+rVV10 at one k-point, without spin. A cell counts as relaxed if no force is over 0.15 eV/Å. A learned potential proposes how the ions follow a strain or a field, and directions in which it slides are pinned. That can leave one cell's modulus a fifth too high. The moduli are Voigt's averages, an upper bound. Neighbours are counted within 0.4 Å of the sum of their covalent radii but not across four-membered rings, and their means are over the atoms other than hydrogen. The mean bond length averages each kind of bond's median, and leaves out bonds to hydrogen. The formation energy is from the elements' crystals and molecules, whose runs had their own cutoff and k-meshes, with no correction. The electrons' responses are plain r²SCAN's. The spectrum is of independent electrons on a finer mesh, with the empty bands raised by HSE06's shift. The index is at 633 nm, from ε∞ in a finite field, with that spectrum's dispersion. A defect's absorption can pull a cell's index below √ε∞.", "check_against_measurements": {"summary": "Against measurements on deposited films, at their measured densities, this method's mean error, and its root-mean-square error in a change, were: Young's modulus 15% high and 31% (9 cases, and 4 with no value); index 31% high and 76% (10 cases, and 7 with no value); dielectric constant κ 4% low and 23% (13 cases, and 1 with no value). Over amorphous materials of all sorts, they were 1% high and 2% for 50 bond lengths, and 1% high and 13% for 53 coordination numbers. The index did no better than predicting no change. No formation energy or thermal conductivity was compared.", "properties": {"Young's modulus": {"bar": "missed, with an error in a change of 31%, against a bar of 22% and 143% for predicting no change", "least_change_taken_as_resolved": "37%"}, "dielectric constant κ": {"bar": "missed, with an error in a change of 23%, against a bar of 15% and 40% for predicting no change", "least_change_taken_as_resolved": "27%"}, "mean bond length": {"bar": "missed, with an error in a change of 2.7% among films, against a bar of 2% and 22% for predicting no change", "least_change_taken_as_resolved": "4%"}, "mean coordination number": {"bar": "missed, with an error in a change of 13% (15% among films), against a bar of 10% and 69% for predicting no change", "least_change_taken_as_resolved": "17%"}}, "failed": {"refractive index": "an error in a change of 76%, against a bar of 3.5% and 18% for predicting no change"}}, "atoms_in_the_cell": {"H": 18, "N": 20, "Si": 77}, "density_g_per_cm3": 2.361, "youngs_modulus_gpa": 129.392, "mean_coordination": 3.784, "mean_bond_length_angstrom": 2.158, "formation_energy_ev_per_atom": -0.152, "pressure_gpa": 1.037, "static_dielectric_constant": 12.249, "refractive_index": 3.695, "bulk_modulus_gpa": 80.691, "shear_modulus_gpa": 52.482, "electronic_dielectric_constant": 10.232, "hse06_gap_between_levels_at_gamma_ev": 1.304, "failures": [], "structure_from_the_learned_potential": {"cubic_cell_side_angstrom": 12.006, "positions_angstrom": {"H": [[3.695, 2.489, 3.283], [5.595, 4.146, 7.682], [6.842, 1.661, 7.92], [11.617, 8.505, 1.198], [7.883, 0.225, 5.516], [5.067, 1.463, 7.253], [5.391, 7.353, 6.282], [2.154, 11.283, 4.254], [9.787, 9.752, 10.46], [5.951, 0.74, 9.879], [0.686, 9.282, 9.377], [0.991, 7.787, 7.941], [5.27, 9.008, 6.916], [4.988, 10.057, 11.288], [6.215, 11.384, 6.343], [7.798, 2.412, 5.769], [3.171, 5.596, 8.817], [11.524, 9.703, 7.671]], "N": [[2.876, 1.426, 5.56], [2.81, 9.122, 7.936], [4.937, 10.741, 8.763], [8.269, 7.708, 9.905], [3.241, 6.606, 8.762], [10.259, 11.348, 6.15], [3.133, 3.782, 6.863], [5.488, 8.166, 9.542], [1.444, 1.843, 8.066], [8.992, 9.741, 8.037], [3.776, 10.852, 6.123], [4.391, 6.32, 11.276], [7.276, 10.287, 10.376], [5.035, 0.463, 4.188], [5.295, 3.029, 5.317], [1.894, 11.453, 9.395], [0.996, 11.665, 6.581], [11.162, 12.006, 8.692], [4.284, 1.413, 7.904], [2.957, 8.802, 10.578]], "Si": [[5.228, 11.137, 5.26], [7.245, 2.526, 9.064], [10.667, 0.694, 10.249], [7.707, 5.512, 4.943], [9.585, 4.551, 10.224], [0.266, 4.726, 7.658], [4.67, 0.375, 9.219], [9.214, 10.643, 1.193], [7.437, 2.097, 2.79], [2.489, 9.198, 0.22], [0.831, 3.501, 4.084], [2.084, 9.719, 9.377], [3.707, 5.78, 0.789], [8.185, 9.13, 4.604], [6.972, 3.21, 4.814], [9.481, 8.646, 2.629], [0.175, 9.113, 11.955], [6.768, 6.997, 9.322], [4.205, 1.911, 4.54], [5.512, 8.131, 2.163], [1.204, 3.194, 9.181], [5.669, 9.809, 10.018], [4.753, 6.311, 5.447], [8.631, 3.304, 11.987], [3.061, 11.459, 0.624], [2.894, 2.099, 7.153], [9.751, 2.162, 3.012], [11.022, 2.366, 5.031], [3.165, 7.746, 1.926], [9.794, 11.895, 2.995], [2.434, 11.756, 5.616], [11.728, 6.938, 8.093], [1.351, 7.379, 3.473], [5.954, 2.521, 0.904], [11.665, 0.127, 5.519], [11.873, 5.517, 3.424], [11.376, 3.006, 10.643], [1.853, 4.562, 5.948], [3.053, 2.879, 10.617], [5.396, 4.609, 1.943], [5.501, 3.251, 10.588], [8.921, 11.288, 5.041], [6.188, 9.752, 3.699], [1.011, 2.61, 1.892], [5.985, 6.25, 3.523], [7.313, 5.202, 0.752], [10.839, 7.747, 5.997], [2.497, 6.725, 5.384], [7.417, 11.414, 11.731], [4.758, 4.227, 6.455], [4.242, 9.907, 7.44], [10.432, 10.7, 7.714], [7.686, 6.327, 7.244], [0.267, 5.228, 11.502], [10.756, 3.087, 1.127], [2.482, 7.504, 7.536], [8.605, 4.291, 8.144], [6.247, 0.033, 2.989], [8.585, 9.396, 9.69], [5.354, 0.192, 0.877], [8.423, 1.306, 10.71], [11.576, 8.842, 3.88], [10.106, 5.734, 5.024], [8.8, 8.422, 6.795], [5.92, 5.506, 10.892], [2.852, 0.455, 10.56], [11.656, 7.295, 10.473], [1.011, 0.215, 1.582], [10.906, 5.386, 1.362], [9.423, 6.834, 10.899], [9.037, 6.747, 1.204], [0.852, 0.219, 8.225], [3.971, 7.48, 10.083], [11.968, 11.175, 3.44], [10.352, 3.973, 6.596], [11.28, 11.308, 0.099], [2.141, 4.091, 0.393]]}}, "structure_relaxed_by_dft": {"cubic_cell_side_angstrom": 12.006, "positions_angstrom": {"H": [[3.719, 2.458, 3.262], [5.597, 4.152, 7.703], [6.828, 1.628, 7.885], [11.642, 8.507, 1.189], [7.862, 0.215, 5.56], [5.104, 1.502, 7.272], [5.45, 7.33, 6.315], [2.192, 11.242, 4.242], [9.782, 9.732, 10.511], [5.962, 0.747, 9.877], [0.681, 9.28, 9.341], [1.012, 7.771, 7.918], [5.287, 8.997, 6.936], [4.959, 10.067, 11.334], [6.256, 11.283, 6.36], [7.81, 2.432, 5.762], [3.182, 5.581, 8.793], [11.504, 9.7, 7.738]], "N": [[2.89, 1.416, 5.547], [2.821, 9.116, 7.924], [4.93, 10.742, 8.799], [8.257, 7.689, 9.89], [3.24, 6.595, 8.739], [10.253, 11.35, 6.173], [3.142, 3.789, 6.845], [5.476, 8.167, 9.553], [1.47, 1.837, 8.048], [8.969, 9.752, 8.067], [3.797, 10.878, 6.161], [4.361, 6.291, 11.252], [7.26, 10.261, 10.425], [5.081, 0.456, 4.231], [5.291, 3.046, 5.316], [1.896, 11.458, 9.402], [1.002, 11.66, 6.577], [11.165, 0.024, 8.702], [4.305, 1.427, 7.905], [2.95, 8.795, 10.567]], "Si": [[5.249, 11.108, 5.276], [7.233, 2.523, 9.006], [10.665, 0.729, 10.26], [7.73, 5.508, 4.894], [9.576, 4.538, 10.203], [0.285, 4.727, 7.629], [4.679, 0.389, 9.222], [9.224, 10.685, 1.213], [7.427, 2.064, 2.777], [2.483, 9.191, 0.217], [0.812, 3.491, 4.07], [2.077, 9.717, 9.363], [3.697, 5.782, 0.792], [8.16, 9.142, 4.61], [6.968, 3.196, 4.79], [9.483, 8.662, 2.651], [0.174, 9.094, 11.922], [6.749, 6.997, 9.299], [4.227, 1.898, 4.536], [5.524, 8.14, 2.093], [1.223, 3.199, 9.145], [5.643, 9.8, 10.06], [4.802, 6.327, 5.435], [8.658, 3.286, 11.97], [3.05, 11.446, 0.628], [2.916, 2.097, 7.132], [9.732, 2.212, 3.096], [11.025, 2.365, 5.082], [3.173, 7.751, 1.927], [9.768, 11.943, 3.02], [2.448, 11.741, 5.606], [11.741, 6.934, 8.073], [1.367, 7.405, 3.478], [5.902, 2.521, 0.905], [11.66, 0.128, 5.538], [11.886, 5.542, 3.44], [11.4, 3.074, 10.571], [1.868, 4.561, 5.909], [3.039, 2.886, 10.626], [5.382, 4.612, 1.926], [5.506, 3.245, 10.568], [8.906, 11.303, 5.058], [6.146, 9.706, 3.701], [0.975, 2.606, 1.866], [6.021, 6.265, 3.484], [7.304, 5.188, 0.7], [10.805, 7.777, 5.995], [2.534, 6.72, 5.355], [7.421, 11.44, 11.738], [4.768, 4.243, 6.462], [4.262, 9.91, 7.463], [10.425, 10.71, 7.737], [7.66, 6.343, 7.202], [0.249, 5.198, 11.553], [10.703, 3.11, 1.216], [2.523, 7.498, 7.495], [8.587, 4.298, 8.13], [6.254, 12.006, 2.99], [8.575, 9.389, 9.721], [5.329, 0.187, 0.896], [8.418, 1.321, 10.671], [11.6, 8.873, 3.895], [10.119, 5.746, 5.021], [8.778, 8.448, 6.804], [5.902, 5.498, 10.855], [2.85, 0.466, 10.561], [11.638, 7.263, 10.472], [0.996, 0.199, 1.583], [10.88, 5.397, 1.404], [9.405, 6.813, 10.897], [9.007, 6.752, 1.212], [0.858, 0.227, 8.221], [3.955, 7.466, 10.073], [11.932, 11.202, 3.447], [10.349, 3.988, 6.606], [11.286, 11.297, 0.073], [2.148, 4.089, 0.423]]}}, "run_times": ["melt and quenches on learned NEPs in LAMMPS, and an anneal on PET-MAD-S 1.6, 6 runs (115 atoms): 2,696 to 3,820 s each on 4 vCPUs (Intel Xeon).", "r²SCAN+rVV10 relaxation in VASP, 6 runs (115 atoms): 423 to 1,524 s each on 16 vCPUs (AMD EPYC, Intel Xeon).", "r²SCAN response to a field in VASP, 4 runs (115 atoms): 1,030 to 2,487 s each on 16 vCPUs (AMD EPYC, Intel Xeon).", "r²SCAN+rVV10 force constants in VASP, 4 runs (115 atoms): 523 to 986 s each on 16 vCPUs (AMD EPYC, Intel Xeon).", "r²SCAN+rVV10 elastic constants in VASP, 6 runs (115 atoms): 994 to 1,706 s each on 16 vCPUs (AMD EPYC, Intel Xeon).", "HSE06 levels in VASP, 4 runs (115 atoms): 110 to 127 s each on 16 vCPUs (AMD EPYC, Intel Xeon).", "r²SCAN optical spectrum in VASP, 4 runs (115 atoms): 499 to 1,121 s each on 16 vCPUs (AMD EPYC, Intel Xeon)."]}